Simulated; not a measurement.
{"formula": "Pb2NpTeO8", "space_group": "P2_1/c", "property": "effective masses", "method": {"name": "r²SCAN without spin–orbit coupling or phonons, as the bare bands' conductivity masses, averaged over each edge's carriers at 300 K", "program": "The DFT code and BoltzTraP2 26.3.1"}, "notes": ["A carrier's mass is the harmonic mean over directions.", "The distance to the next band is the least at one k-point, among the states within 0.1 eV of the edge.", "A density-of-states mass is that of one band with both spins which would hold as many carriers.", "The moments are held in their order, which a real crystal may have lost at 300 K. Another order, even of nearly the same energy, can halve or double a heavy mass.", "Values are capped at 50 mₑ. A heavier mass is only rough, and the interpolation's noise can make it far too light.", "In reality an actinide's 5f bands are much changed by spin–orbit coupling and by correlation, which are left out, so the figures for any edge that is made of them are only a rough guide.", "Coordinates of k are in the reciprocal axes of the conventional cell.", "The remaining notes are on the crystal's structure and ground state.", "A partly filled 5f shell has several states in r²SCAN, and a calculation can end in one that is up to 0.1 eV per atom above the lowest, with another gap and another ranking of the magnetic orders.", "The ground state's moments on neptunium are the spins alone, without the orbital moments that spin–orbit coupling brings. The real moments on neptunium, and their order, may be quite different, or they may vanish.", "r²SCAN puts the filled 5f levels of neptunium too high and the empty ones too low, so the real gap may be much wider than r²SCAN's, as it was by 1.5 to 2 eV in our tests of three dioxides.", "With spin–orbit coupling a gap in r²SCAN is usually too narrow, so it needn't be nearer the real one than the gap without.", "r²SCAN can choose the wrong magnetic order, or give one to a crystal that really has none."], "caution": "Some of these results are doubtful; see the notes after them.", "structure": {"cell": {"a": 5.754, "b": 7.787, "c": 7.929, "beta": 90.53}, "sites": [["Pb", "4e", 0.4954, 0.1663, 0.687], ["Np", "2a", 0, 0, 0], ["Te", "2c", 0, 0, 0.5], ["O", "4e", 0.1102, 0.0274, 0.7322], ["O", "4e", 0.1297, 0.7312, 0.9959], ["O", "4e", 0.2922, 0.0653, 0.0639], ["O", "4e", 0.2982, 0.0822, 0.4335]], "relaxed_in": "r²SCAN", "starting_structure": "a guess, made by putting other elements into another crystal's structure, and relaxing or resizing it with learned potentials"}, "values": {"electron_mass_mₑ": 6.8, "electron_masses_by_direction_mₑ": {"at 8° from c": 4.7, "along b": 4.8, "at 8° from the normal to the bc plane": 40}, "electron_density_of_states_mass_mₑ": 9.2, "effective_density_of_conduction_states_at_300_K_per_cm3": 7e+20, "conduction_bottom_at": "zone-boundary point k = (0.5, 0.5, −0.5)", "distance_to_the_next_conduction_band_of_its_spin_eV": 0.0, "distance_to_the_conduction_bottom_of_the_other_spin_eV": 0.15, "hole_mass_mₑ": "over 50", "hole_masses_by_direction_mₑ": {"along b": "over 50", "at 19° from the normal to the bc plane": "over 50", "at 19° from c": "over 50"}, "hole_density_of_states_mass_mₑ": 31, "effective_density_of_valence_states_at_300_K_per_cm3": 4.2e+21, "valence_top_at": "zone-boundary point k = (0.5, 0.5, −0.5)", "distance_to_the_next_valence_band_of_its_spin_eV": 0.0, "distance_to_the_valence_top_of_the_other_spin_eV": 0.24}, "ground_state": {"method": "r²SCAN", "program": "dft", "energy_above_hull_meV_per_atom": 0, "magnetic_order": "ferromagnetic", "kind_of_order_is_decided_in_this_method": false}, "notes_on_the_results": {"notes": ["Two bands of one spin meet at the conduction bottom, to within 5 meV.", "Holes, whose edge lies at the zone-boundary point k = (0.5, 0.5, −0.5): 270 mₑ along b, 830 at 19° from the normal to the bc plane and 3700 at 19° from c, with a harmonic mean of 580. Their density-of-states mass, that of one band with both spins which would hold as many carriers as all their valleys do, is 30.6 mₑ. Two bands of one spin meet at the edge, to within 5 meV. The other spin's edge lies about 0.24 eV lower.", "HSE06 puts the conduction bottom near k = (0.31, 0.4, 0.42), so the electrons' masses may differ from these.", "HSE06 puts the valence top at Γ, so the holes' masses may differ from these.", "The gap of these bands, 1.67 eV, is well under HSE06's, 3.05, so their edges may be other states than the real ones, or have other shapes.", "The remaining notes are on the crystal's structure and ground state.", "The magnetic order is undecided, since the lowest states are too close to rank with confidence.", "The gap depends on the order: in r²SCAN and on the same k-points, another state, with opposed spins and no net moment, has a gap that is 0.07 eV wider."], "on_the_method": {"known_error": "We have no test on magnets or on bands as narrow as its electrons' and holes', whose masses depend strongly on the functional, and whose real carriers often hop as small polarons."}}, "run_times": {"this_property": ["r²SCAN single point with band energies, 6 runs (24 atoms, 112 k-points, spin-polarised): from 31 s (bands at 2 k-points) to 2.4 min (bands at 320 k-points) on 16 vCPUs (AMD EPYC), summing to 8.3 min.", "BoltzTraP2, band interpolation and Boltzmann transport (24 atoms, 14 bands, 435 irreducible k-points): 7 s on 4 vCPUs (Intel Xeon).", "Together these used 2.2 vCPU-hours."]}}